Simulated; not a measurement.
{"formula": "CoAlCl6", "space_group": "C2", "property": "effective masses", "method": {"name": "r²SCAN+U+rVV10 without spin–orbit coupling or phonons, as the bare bands' conductivity masses, averaged over each edge's carriers at 300 K", "program": "The DFT code and BoltzTraP2 26.3.1", "known_error": "We have no test on bands as narrow as its electrons', whose masses depend strongly on the functional and the U, and whose real carriers often hop as small polarons."}, "notes": ["The layers lie in the ab plane.", "A carrier's mass is the harmonic mean over directions.", "The distance to the next band is the least at one k-point, among the states within 0.1 eV of the edge.", "Coordinates of k are in the reciprocal axes of the conventional cell.", "The remaining notes are on the crystal's structure and ground state.", "In a compound of low-spin Fe, Co or Ni without moments, the gap in r²SCAN+U+rVV10 can be too wide as well as too narrow."], "values": {"electron_mass_mₑ": 6.3, "electron_masses_by_direction_mₑ": {"at 7° from [101]": 3.3, "along b": 7.4, "at 9° from [10−1]": 22}, "electron_mass_within_layers_mₑ": 8.6, "electron_density_of_states_mass_mₑ": 11, "effective_density_of_conduction_states_at_300_K_per_cm3": 9.2e+20, "conduction_bottom_at": "zone-boundary point k = (0, 1, 0.5)", "distance_to_the_next_conduction_band_eV": 0.04, "hole_mass_mₑ": 2.9, "hole_masses_by_direction_mₑ": {"at 13° from [101]": 1.9, "along b": 2.3, "at 15° from [10−1]": 12}, "hole_mass_within_layers_mₑ": 3.5, "hole_density_of_states_mass_mₑ": 3.8, "effective_density_of_valence_states_at_300_K_per_cm3": 1.8e+20, "valence_top_at": "zone-boundary point k = (0, 1, 0)", "distance_to_the_next_valence_band_eV": 0.13}, "structure": {"cell": {"a": 5.831, "b": 10.089, "c": 6.035, "beta": 108.14}, "sites": [["Co", "2a", 0, 0, 0], ["Al", "2a", 0, 0.3333, 0], ["Cl", "4c", 0.2158, 0.163, 0.2277], ["Cl", "4c", 0.2438, 0.9905, 0.7748], ["Cl", "4c", 0.2449, 0.8465, 0.226]], "relaxed_in": "r²SCAN+U+rVV10 (U = 2.3 eV on Co)", "starting_structure": "a calculated one from the Open Quantum Materials Database"}, "ground_state": {"method": "r²SCAN+U+rVV10", "program": "dft", "energy_above_hull_meV_per_atom": 39, "magnetic_order": "none"}, "run_times": {"this_property": ["r²SCAN+U+rVV10 single point with band energies, 5 runs (8 atoms, 240 k-points): from 8 s (bands at 72 k-points) to 22 s (bands at 308 k-points) on 16 vCPUs, summing to 76 s.", "BoltzTraP2, band interpolation and Boltzmann transport (8 atoms, 6 bands, 434 irreducible k-points): 7 s on 4 vCPUs (AMD EPYC).", "Together these used 21 vCPU-minutes."]}}